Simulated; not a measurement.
{"formula": "La3PtGa10", "space_group": "Pmmm", "property": "relaxed structure and formation energy", "method": {"name": "r²SCAN", "program": "dft", "known_error": "On alloys and other crystals with few anions or none in our tests, it missed measured formation enthalpies by 0.05 eV per atom and volumes by 1.5% on average. Its competing phases and elements may have used any of our builds. Put on one zero, their energies agreed within 0.13 meV per atom in nine of ten, but about one magnetic run in fifty ended in another state."}, "notes": ["A learned potential took the relaxation's first steps, and DFT finished it. No distortion of lower symmetry was looked for, except any that an order of spins or orbitals brings, so the crystal may be unstable against one.", "The values with spin–orbit coupling rest on a further run, with no atom moved. All the others leave it out.", "The hull is built from a list of measured and predicted phases of these elements, in the same method. Most of those were relaxed by a learned potential and then loosely by DFT, which in a few left the potential's cell as it was.", "In our tests the cohesive energies of 22 transition metals missed by 0.4 eV per atom on average, and a compound carries its elements' errors in proportion.", "The states at the Fermi level are averaged over about 0.1 eV.", "A label such as La1 counts that element's sites, in the structure's order.", "The formation energy is relative to double hcp La, fcc Pt and α-Ga.", "Our list of phases has no other structure of this formula, so none was compared."], "structure": {"cell": {"a": 4.342, "b": 4.412, "c": 15.353}, "sites": [["La", "1a", 0, 0, 0], ["La", "2s", 0.5, 0, 0.2527], ["Pt", "1d", 0.5, 0, 0.5], ["Ga", "2q", 0, 0, 0.4114], ["Ga", "2r", 0, 0.5, 0.1571], ["Ga", "2r", 0, 0.5, 0.316], ["Ga", "2t", 0.5, 0.5, 0.0806], ["Ga", "2t", 0.5, 0.5, 0.4122]], "relaxed_in": "r²SCAN", "before_relaxation": {"source": "a guess, made by putting other elements into another crystal's structure, and relaxing or resizing it with learned potentials", "space_group": "Pmmm", "cell": {"a": 4.343, "b": 4.375, "c": 15.421}, "sites": [["La", "1a", 0, 0, 0], ["La", "2s", 0.5, 0, 0.2545], ["Pt", "1d", 0.5, 0, 0.5], ["Ga", "2q", 0, 0, 0.4118], ["Ga", "2r", 0, 0.5, 0.1575], ["Ga", "2r", 0, 0.5, 0.3153], ["Ga", "2t", 0.5, 0.5, 0.081], ["Ga", "2t", 0.5, 0.5, 0.4119]]}}, "values": {"formation_energy_eV_per_atom": -0.743, "energy_above_hull_meV_per_atom": 0, "cohesive_energy_eV_per_atom": 4.02, "band_gap_eV": 0.0, "states_at_fermi_level_per_eV_per_atom": 0.3, "unenhanced_sommerfeld_coefficient_mJ_per_K2_per_mol_of_atoms": 0.7, "density_g_per_cm3": 7.39, "volume_Å3_per_atom": 21.01, "magnetic_order": "none", "formation_energy_with_spin_orbit_eV_per_atom": -0.741, "band_gap_with_spin_orbit_eV": 0.0, "states_at_fermi_level_with_spin_orbit_per_eV_per_atom": 0.3, "dimensions_of_bonding": 3, "is_polar": false, "nearest_neighbours_Å": {"Ga–Ga": 2.44, "Pt–Ga": 2.56, "La–Ga": 3.24}, "neighbours": {"La1": "12 Ga (4 at 3.27 and 8 at 3.33 Å)", "La2": "14 Ga at 3.24 to 3.44 Å", "Pt": "8 Ga (4 at 2.56 and 4 at 2.59 Å) [cube]", "Ga1 and Ga5": "2 Pt at 2.56 to 2.59 Å, 7 Ga (3 at 2.63 to 2.72 and 4 at 3.09 Å) and 2 La at 3.26 to 3.30 Å", "Ga2 and Ga4": "3 Ga at 2.44 to 2.48 Å and 6 La at 3.27 to 3.44 Å", "Ga3": "5 Ga (1 at 2.44, 2 at 2.63 and 2 at 2.65 Å) and 4 La at 3.24 Å"}, "shortest_distances_of_other_pairs_Å": {"La–Pt": 3.8}, "lowest_mixture_of_other_formulas": [{"formula": "La2PtGa7", "space_group": "P4mm", "share_of_atoms": 0.635, "formation_energy_eV_per_atom": -0.766, "structure_is_by_analogy": true}, {"formula": "La3Ga8", "space_group": "Immm", "share_of_atoms": 0.262, "formation_energy_eV_per_atom": -0.727, "structure_is_from": "Alexandria"}, {"formula": "La2PtGa10", "space_group": "I4/mmm", "share_of_atoms": 0.103, "formation_energy_eV_per_atom": -0.631, "structure_is_by_analogy": true}], "energy_above_that_mixture_meV_per_atom": -1}, "notes_on_the_results": {"notes": ["The relaxed crystal is itself among the listed phases, one built by analogy with a form of Pr₃NiGa₁₀.", "No lower state came from starting with parallel or opposed spins."]}, "run_times": {"relaxation_and_ground_state": ["The learned potential PET-MAD, first guess at the structure, which DFT may not use (14 atoms): 11 s on 4 vCPUs (AMD EPYC).", "r²SCAN single point, 7 runs (14 atoms): from 15 s (112 k-points, light settings) to 33 s (112 k-points, spin-polarised, light settings) on 4 vCPUs (AMD EPYC), summing to 2.9 min.", "r²SCAN single point, 6 runs: from 11 s (14 atoms, 288 k-points) to 29 s (28 atoms, 56 k-points, spin-polarised, light settings) on 16 vCPUs (AMD EPYC), summing to 2.1 min.", "r²SCAN relaxation, 2 runs (14 atoms): 15 s (140 k-points, 5 steps) and 19 s (288 k-points, 4 steps) on 16 vCPUs (AMD EPYC).", "r²SCAN single point with band energies (14 atoms, 168 k-points, bands at 174 k-points): 18 s on 16 vCPUs (AMD EPYC).", "r²SCAN single point with density of states (14 atoms, 96 k-points, 768-point k-mesh for the density of states): 20 s on 16 vCPUs (AMD EPYC).", "r²SCAN+SOC single point with density of states (14 atoms, 96 k-points, 768-point k-mesh for the density of states): 61 s on 16 vCPUs (AMD EPYC).", "Together these used 82 vCPU-minutes."]}}